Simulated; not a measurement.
{"formula": "Y2HfAs3", "space_group": "P-3m1", "property": "relaxed structure and formation energy", "method": {"name": "r²SCAN", "program": "dft", "known_error": "On compounds other than oxides and halides in our tests, it missed measured formation enthalpies by 0.06 eV per atom and volumes by 1.6% on average. Its competing phases and elements may have used any of our builds. Put on one zero, their energies agreed within 0.13 meV per atom in nine of ten, but about one magnetic run in fifty ended in another state."}, "notes": ["A learned potential took the relaxation's first steps, and DFT finished it. No distortion of lower symmetry was looked for, except any that an order of spins or orbitals brings, so the crystal may be unstable against one.", "The values with spin–orbit coupling rest on a further run, with no atom moved. All the others leave it out.", "The hull is built from a list of measured and predicted phases of these elements, in the same method. Most of those were relaxed by a learned potential and then loosely by DFT, which in a few left the potential's cell as it was.", "In our tests the cohesive energies of 22 transition metals missed by 0.4 eV per atom on average, and a compound carries its elements' errors in proportion.", "The states at the Fermi level are averaged over about 0.1 eV.", "A label such as As1 counts that element's sites, in the structure's order.", "The formation energy is relative to hcp Y (ferromagnetic in r²SCAN, unlike the real metal; the moments lower that metal by about 40 meV per Y atom), hcp Hf and black As (not its usual form).", "Our list of phases has no other structure of this formula, so none was compared."], "values": {"formation_energy_eV_per_atom": -1.584, "energy_above_hull_meV_per_atom": 11, "cohesive_energy_eV_per_atom": 5.45, "band_gap_eV": 0.0, "states_at_fermi_level_per_eV_per_atom": 0.25, "unenhanced_sommerfeld_coefficient_mJ_per_K2_per_mol_of_atoms": 0.59, "density_g_per_cm3": 7.08, "volume_Å3_per_atom": 22.72, "magnetic_order": "none", "formation_energy_with_spin_orbit_eV_per_atom": -1.583, "band_gap_with_spin_orbit_eV": 0.0, "states_at_fermi_level_with_spin_orbit_per_eV_per_atom": 0.25, "dimensions_of_bonding": 3, "is_polar": false, "nearest_neighbours_Å": {"Hf–As": 2.75, "Y–As": 2.86}, "neighbours": {"Y": "6 As (3 at 2.86 and 3 at 2.89 Å) [YAs₆ octahedron]", "Hf": "6 As at 2.75 Å [HfAs₆ octahedron, angles 87 to 93°]", "As1": "6 Y at 2.86 Å", "As2": "3 Hf at 2.75 Å and 3 Y at 2.89 Å"}, "shortest_distances_of_other_pairs_Å": {"Y–Hf": 3.97, "Y–Y": 4.0, "Hf–Hf": 4.0}, "lowest_mixture_of_other_formulas": [{"formula": "YAs", "space_group": "Fm-3m", "share_of_atoms": 0.667, "formation_energy_eV_per_atom": -1.816, "structure_is_from": "the Materials Project"}, {"formula": "HfAs", "space_group": "P6_3/mmc", "share_of_atoms": 0.333, "formation_energy_eV_per_atom": -1.151, "structure_is_from": "the Materials Project"}], "energy_above_that_mixture_meV_per_atom": 11}, "structure": {"cell": {"a": 3.996, "c": 9.86}, "sites": [["Y", "2d", "1/3", "2/3", 0.3278], ["Hf", "1a", 0, 0, 0], ["As", "1b", 0, 0, 0.5], ["As", "2d", "1/3", "2/3", 0.8482]], "relaxed_in": "r²SCAN", "before_relaxation": {"source": "a calculated one from the Open Quantum Materials Database", "space_group": "P-3m1", "cell": {"a": 4.005, "c": 9.874}, "sites": [["Y", "2d", "1/3", "2/3", 0.3277], ["Hf", "1a", 0, 0, 0], ["As", "1b", 0, 0, 0.5], ["As", "2d", "1/3", "2/3", 0.8475]]}}, "notes_on_the_results": {"notes": ["Through its 6 As, Y shares edges with 9 Y and 3 Hf, and corners with 3 Y (Y–As–Y 180°) and 3 Hf. Through its 6 As, Hf shares edges with 6 Y and 6 Hf, and corners with 6 Y.", "No lower state came from starting with parallel or opposed spins."]}, "run_times": {"relaxation_and_ground_state": ["The learned potential PET-MAD, first guess at the structure, which DFT may not use (6 atoms): 11 s on 4 vCPUs (AMD EPYC).", "r²SCAN single point, 9 runs: from 6 s (6 atoms, 300 k-points, light settings) to 24 s (12 atoms, 150 k-points, spin-polarised, light settings) on 4 vCPUs (AMD EPYC), summing to 92 s.", "r²SCAN single point, 2 runs (12 atoms, 200 k-points, spin-polarised, light settings): 13 to 19 s each on 16 vCPUs (AMD EPYC).", "r²SCAN relaxation (6 atoms, 400 k-points, 4 steps): 14 s on 4 vCPUs (AMD EPYC).", "r²SCAN single point with band energies (6 atoms, 400 k-points, bands at 235 k-points): 15 s on 4 vCPUs (AMD EPYC).", "r²SCAN single point with density of states (6 atoms, 144 k-points, 1,152-point k-mesh for the density of states): 21 s on 4 vCPUs (Intel Xeon).", "r²SCAN+SOC single point with density of states (6 atoms, 144 k-points, 1,152-point k-mesh for the density of states): 14 s on 16 vCPUs (AMD EPYC).", "Together these used 22 vCPU-minutes."]}}